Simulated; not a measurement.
{"formula": "Ca3Hf3TaN8", "space_group": "R-3m", "property": "band gap", "method": {"name": "HSE06, without phonons or spin–orbit coupling", "program": "dft", "known_error": "In our tests HSE06 left no gap in two magnets that are measured to have one of about 1 eV or more."}, "notes": ["The calculation keeps the crystal's symmetry, so it could miss a gap that needs orbitals or charges to order, or atoms to pair."], "caution": "The crystal's structure or ground state is in some doubt; see the notes after the results.", "values": {"band_gap_eV": 0.0, "sizes_of_the_largest_moments_within_atomic_spheres_μB": {"N": 0.16}}, "structure": {"cell": {"a": 6.459, "c": 16.851}, "sites": [["Ca", "9d", 0.5, 0, 0.5], ["Hf", "9e", 0.5, 0, 0], ["Ta", "3a", 0, 0, 0], ["N", "6c", 0, 0, 0.2624], ["N", "18h", 0.1591, 0.8409, 0.0667]], "relaxed_in": "r²SCAN", "starting_structure": "a calculated one from the Alexandria database"}, "ground_state": {"method": "r²SCAN", "program": "dft", "energy_above_hull_meV_per_atom": 111, "band_gap_eV": 0.0, "band_gap_with_spin_orbit_eV": 0.0, "magnetic_order": "ferromagnetic", "kind_of_order_is_decided_in_this_method": false}, "notes_on_the_results": {"notes": ["It isn't counted as a half-metal in HSE06: the majority spin has a gap of 1.80 eV, but the Fermi level lies at or beyond its lower edge.", "The remaining notes are on the crystal's structure and ground state.", "The magnetic order is undecided, since no order with opposed spins was tried. DFT often gives a metal weak moments that the real one lacks, so this one's may not be real.", "The ground state's Fermi level lies about 0.5 eV below a gap of about 0.9 eV, with 1 hole between them for every 15 atoms."]}, "run_times": {"this_property": ["HSE06 single point with band energies (15 atoms, 108 k-points, bands at 4 k-points, spin-polarised): 2.3 min on 16 vCPUs (Intel Xeon).", "PBEsol+U single point (15 atoms, 16 k-points, spin-polarised): 16 s on 4 vCPUs (Intel Xeon).", "HSE06 single point (15 atoms, 108 k-points, spin-polarised): 60 s on 16 vCPUs (Intel Xeon).", "Together these used 53 vCPU-minutes."]}}